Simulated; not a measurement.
{"formula": "K2TiI2Cl4", "space_group": "I4/mmm", "property": "electric field gradients and quadrupole couplings", "method": {"name": "r²SCAN+rVV10", "program": "dft", "known_error": "In our tests on 74 crystals, 83 quadrupole couplings of various elements lay typically 10% from the measured ones, and within 25% four times in five, though small ones can be far off."}, "notes": ["The gradients are for atoms at rest. Vzz is the tensor's principal value of largest size. A coupling is the size of eQVzz/h, for the isotope's tabulated quadrupole moment Q (Stone, IAEA, INDC(NDS)-0833, 2021).", "Spin–orbit coupling is left out, which can move the gradients at and beside I. In our tests it moved some heavy elements' by next to nothing, and Bi's in Bi₂Se₃ by over half.", "The remaining notes are on the crystal's structure and ground state.", "The gap of a halide in r²SCAN+rVV10 is typically 25 to 35% too narrow, by our tests.", "With spin–orbit coupling a gap in r²SCAN+rVV10 is usually too narrow, so it needn't be nearer the real one than the gap without."], "values": {"sites": {"K": {"Vzz_1e21_V_per_m2": 0.83, "asymmetry": 0.0, "isotope": "39K", "quadrupole_coupling_size_MHz": 1.21, "highest_NQR_line_MHz": 0.607}, "Ti": {"Vzz_1e21_V_per_m2": 4.81, "asymmetry": 0.0, "isotope": "49Ti", "quadrupole_coupling_size_MHz": 28.8, "highest_NQR_line_MHz": 6.16}, "I": {"Vzz_1e21_V_per_m2": 28.5, "asymmetry": 0.0, "isotope": "127I", "quadrupole_coupling_size_MHz": 474, "highest_NQR_line_MHz": 142}, "Cl": {"Vzz_1e21_V_per_m2": 6.56, "asymmetry": 0.4, "Vzz_axis": "at right angles to c (towards a neighbouring Ti)", "isotope": "35Cl", "quadrupole_coupling_size_MHz": 13.0, "highest_NQR_line_MHz": 6.64}}}, "structure": {"cell": {"a": 7.15, "c": 10.7}, "sites": [["K", "4d", 0, 0.5, 0.25], ["Ti", "2a", 0, 0, 0], ["I", "4e", 0, 0, 0.2609], ["Cl", "8h", 0.2299, 0.2299, 0]], "relaxed_in": "r²SCAN+rVV10", "starting_structure": "a calculated one from the Alexandria database"}, "ground_state": {"method": "r²SCAN+rVV10", "program": "dft", "energy_above_hull_meV_per_atom": 23, "magnetic_order": "none"}, "notes_on_the_results": {"notes": ["By Löwdin's projections, Cl's p orbital along the axis of Vzz holds 1.74 electrons, and the two across it 1.87 each on average. These counts move charge from anions to cations, so they compare only between sites with like neighbours, and to about 0.03 electron. In our tests an imbalance of under 0.2 electron followed the gradient poorly."]}, "run_times": {"this_property": ["r²SCAN+rVV10 single point with electric field gradients (9 atoms, 144 k-points): 28 s on 4 vCPUs (Intel Xeon).", "r²SCAN+rVV10 single point (9 atoms, 144 k-points): 31 s on 4 vCPUs (Intel Xeon).", "Together these used 3.9 vCPU-minutes."]}}